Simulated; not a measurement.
{"material": "amorphous SiO₂/largely crystalline HfO₂ with an oxide layer of 75% Li and 25% V", "family": "dipole layers between amorphous silica and largely crystalline hafnia", "design": {"dopant": "V", "codopant": "Li", "share": 75}, "added_cations_1e14_per_cm2": {"Li": 5.44, "V": 1.81}, "method": "Learned potentials made this structure. NEP89 quenched the two films, and PET-MAD relaxed them, and then, with every mass set to 25 u, melted the middle of the stack at 5000 K, held it at 3200 K for 4.5 ps, cooled it to 1400 K in 9 ps and then to 100 K, and relaxed it. r²SCAN at 500 eV (PAW, Γ point, dipole correction) then relaxed it for up to 12 steps, towards 0.12 eV/Å. Atoms tagged 0 stayed where the potentials put them, and those tagged 2 moved as one body. The undoped stacks' and crystalline oxides' values were calculated beforehand in the DFT code, with the same PAW files. A threshold shift is the vacuum step of a blank, which is the same stack with a layer of HfO₂, less this stack's.", "check_against_measurements": "This method missed its check: for six elements, differences between mean shifts were 0.32 V off, where 0.25 was allowed and predicting no change gives 0.44. That supports a large change's direction, and not its size. The other quantities are unchecked. No measured shift was compared for Li. No measured shift was compared for V.", "limits": "There is no silicon channel, gate metal or fixed charge, and the layer was put at the interface by hand. The potentials have no explicit long-range electrostatics. PET-MAD's energies favour large dipoles more than r²SCAN's do, so it probably exaggerates differences between layers. The slab's free faces can set its gap. The melt's height is fixed by an assumed volume for each oxide, which the added thickness mostly repeats.", "note": "This is one small glass. Its step scatters from glass to glass by 0.6 to 1.2 V, depending on the layer, so only the mean of many is a prediction. A state's shares are as the DFT code divides it among the atoms, and another division would give other shares.", "zero_of_the_shifts": "The blank only adds HfO₂ to HfO₂, which should shift nothing, yet its vacuum step lies 0.26 ± 0.05 V from that of the stack with no layer, for an unknown cause. So the zero of these shifts is unsure by about that much, and those from the blank were mostly more negative than the measured ones.", "threshold_shift_of_all_cells_V": {"mean": -0.813, "standard_error": 0.087, "cells": 126, "mean_from_the_stack_with_no_layer": -0.547}, "r2SCAN": {"vacuum_step_hafnia_less_silica_eV": -1.138, "slab_gap_eV": 2.084, "highest_filled_state_shares": {"O": 0.95, "Si": 0.05, "Hf": 0.0, "Li": 0.0, "V": 0.0}, "lowest_empty_state_shares": {"O": 0.26, "Si": 0.0, "Hf": 0.03, "Li": 0.0, "V": 0.7}, "threshold_shift_V": -0.412, "largest_force_left_eV_per_angstrom": 0.097, "dopants": {"Li": {"effective_coordination_number": 3.06, "oxygen_bond_angstrom": 1.927, "share_of_its_oxygens_on_Si": 0.44, "share_of_its_oxygens_on_Hf": 0.62}, "V": {"effective_coordination_number": 3.81, "oxygen_bond_angstrom": 1.73, "share_of_its_oxygens_on_Si": 0.12, "share_of_its_oxygens_on_Hf": 0.62}}, "Si_O_Si_bridges": 43, "oxygens_on_one_Si": 11, "O_O_bonds": 0}, "structure_from_the_learned_potentials": {"cell_angstrom": [10.5, 10.5, 28.0], "elements": "O O Si O O O O O O O Si O O O Si Si O O Si Si O O Si Si O O Si O Si Si O Si Si Si Si Si O Si Si O Si O Si O O O O O Si O O O O O O Si O O O O O O O Si O O Si O O O O O Hf O O Hf O O O O O Hf Hf Hf O Hf O O O O Hf O O O Hf O O Hf Hf O O O O O O O Hf O O O Hf Hf Hf O O O O O O O O Hf O O O Hf Hf Hf O Hf O Hf O O Hf O O O O Hf Hf Hf O O Li V O Li O V O O Li O O Li O Li Li O", "tags": "0101110100101101000010010111110001110000000001010000111101111101111110002112122122111122222122111122112112122111211221212211211212222112112212211111111111111111", "positions_angstrom": [[8.918, 8.432, 8.281], [2.876, 1.681, 11.294], [9.775, 1.052, 7.047], [7.72, 10.185, 9.894], [9.913, 9.335, 10.703], [5.481, 0.893, 10.946], [4.837, 8.443, 7.879], [7.914, 9.569, 12.667], [6.283, 1.078, 8.494], [0.777, 1.049, 6.46], [3.988, 8.829, 13.228], [5.702, 6.305, 5.45], [1.585, 0.414, 15.432], [4.867, 6.623, 9.898], [7.134, 6.383, 6.322], [1.486, 1.706, 16.365], [3.78, 4.45, 5.195], [2.109, 9.531, 5.335], [1.842, 8.138, 6.176], [5.511, 2.351, 7.849], [5.118, 9.23, 14.32], [2.535, 3.349, 7.149], [4.111, 5.93, 5.846], [8.969, 3.364, 10.301], [6.579, 3.515, 7.626], [10.401, 8.852, 13.278], [1.617, 2.757, 10.771], [1.801, 6.253, 11.934], [9.226, 8.784, 12.138], [9.192, 9.859, 9.317], [4.159, 5.885, 7.47], [8.142, 3.76, 7.348], [2.794, 3.078, 8.718], [2.886, 3.963, 15.412], [2.557, 4.979, 12.517], [8.143, 5.796, 12.146], [8.94, 2.442, 6.747], [2.239, 0.499, 6.033], [9.228, 8.556, 6.69], [8.087, 7.658, 5.92], [5.133, 6.892, 8.313], [8.111, 5.044, 6.323], [3.501, 2.99, 5.884], [4.367, 2.756, 8.918], [4.866, 2.257, 6.374], [10.426, 2.789, 10.699], [2.849, 6.98, 5.527], [4.129, 5.009, 11.976], [3.508, 9.333, 8.208], [3.264, 0.193, 7.314], [6.653, 6.576, 7.865], [2.259, 8.384, 7.745], [6.564, 5.978, 11.844], [8.889, 7.21, 11.887], [2.728, 5.06, 14.209], [3.875, 0.467, 10.958], [0.204, 7.961, 6.233], [2.282, 4.171, 9.827], [7.758, 2.252, 10.508], [4.533, 7.571, 12.362], [3.751, 10.068, 12.276], [1.485, 3.093, 15.428], [8.663, 4.085, 8.859], [6.814, 1.014, 10.028], [3.559, 9.911, 9.722], [8.756, 4.658, 11.224], [5.024, 6.288, 11.507], [1.776, 1.956, 9.233], [8.676, 0.077, 19.221], [9.102, 10.183, 6.438], [2.8, 1.732, 5.102], [9.939, 0.973, 8.667], [10.327, 8.02, 22.471], [5.032, 0.019, 19.304], [8.599, 5.173, 19.311], [6.827, 2.772, 22.474], [1.733, 5.16, 19.246], [1.58, 4.066, 22.846], [3.327, 1.297, 21.084], [1.294, 7.298, 15.822], [10.326, 9.272, 20.888], [3.327, 2.771, 22.472], [4.874, 1.486, 16.532], [7.097, 10.18, 14.38], [8.732, 0.481, 15.092], [8.539, 1.654, 16.656], [8.577, 1.627, 22.898], [3.327, 6.548, 21.086], [6.828, 6.547, 21.086], [8.576, 9.316, 22.846], [8.578, 5.435, 21.373], [10.238, 9.457, 16.744], [10.328, 6.55, 21.082], [1.576, 1.625, 22.896], [10.291, 3.595, 18.82], [7.071, 5.198, 17.246], [8.514, 6.472, 15.732], [1.56, 6.354, 17.564], [3.327, 8.021, 22.473], [5.077, 1.625, 22.897], [1.56, 10.106, 19.091], [1.772, 3.604, 12.235], [10.327, 1.298, 21.085], [5.145, 2.817, 18.068], [4.55, 7.117, 15.873], [5.078, 6.875, 22.898], [0.792, 9.104, 15.088], [6.826, 9.271, 20.889], [10.326, 4.022, 20.891], [8.41, 2.776, 18.456], [6.867, 9.707, 18.724], [8.755, 6.428, 17.7], [6.828, 8.02, 22.473], [2.969, 7.572, 18.267], [8.386, 3.386, 15.659], [5.073, 4.066, 22.846], [8.574, 4.067, 22.848], [4.99, 5.104, 19.259], [6.827, 1.298, 21.086], [2.907, 4.731, 16.895], [8.58, 6.875, 22.898], [5.077, 0.185, 21.373], [8.19, 8.186, 18.465], [1.506, 2.678, 19.207], [3.327, 4.021, 20.888], [3.17, 3.627, 18.787], [6.702, 4.008, 18.761], [1.576, 0.185, 21.37], [4.129, 10.017, 16.727], [5.077, 5.435, 21.374], [5.076, 9.315, 22.846], [8.576, 0.186, 21.373], [6.827, 4.02, 20.89], [2.864, 1.856, 17.262], [3.397, 9.418, 18.707], [1.575, 9.316, 22.844], [10.383, 4.939, 17.29], [5.475, 8.316, 18.006], [3.327, 9.27, 20.889], [10.327, 2.771, 22.474], [10.175, 9.269, 18.677], [1.576, 5.436, 21.374], [1.576, 6.875, 22.898], [6.034, 1.323, 14.838], [1.412, 7.899, 12.482], [5.226, 8.557, 16.213], [6.912, 8.819, 15.902], [5.528, 3.079, 14.013], [0.049, 7.304, 18.44], [7.653, 4.987, 15.224], [6.117, 4.867, 14.737], [8.43, 5.192, 13.625], [1.633, 5.879, 10.136], [4.134, 2.978, 15.254], [2.577, 8.49, 13.931], [4.714, 6.533, 18.017], [6.793, 0.728, 17.311], [2.872, 6.874, 14.853], [10.303, 4.114, 15.509], [0.041, 1.919, 17.154]]}, "structure_after_r2SCAN": {"cell_angstrom": [10.5, 10.5, 28.0], "elements": "O O Si O O O O O O O Si O O O Si Si O O Si Si O O Si Si O O Si O Si Si O Si Si Si Si Si O Si Si O Si O Si O O O O O Si O O O O O O Si O O O O O O O Si O O Si O O O O O Hf O O Hf O O O O O Hf Hf Hf O Hf O O O O Hf O O O Hf O O Hf Hf O O O O O O O Hf O O O Hf Hf Hf O O O O O O O O Hf O O O Hf Hf Hf O Hf O Hf O O Hf O O O O Hf Hf Hf O O Li V O Li O V O O Li O O Li O Li Li O", "tags": "0101110100101101000010010111110001110000000001010000111101111101111110002112122122111122222122111122112112122111211221212211211212222112112212211111111111111111", "positions_angstrom": [[8.918, 8.432, 8.281], [2.877, 1.623, 11.294], [9.775, 1.052, 7.047], [7.749, 10.183, 9.884], [9.997, 9.34, 10.638], [5.492, 0.829, 10.955], [4.837, 8.443, 7.879], [8.037, 9.494, 12.578], [6.283, 1.078, 8.494], [0.777, 1.049, 6.46], [4.067, 8.821, 13.265], [5.702, 6.305, 5.45], [1.651, 0.186, 15.36], [4.865, 6.679, 9.899], [7.134, 6.383, 6.322], [1.549, 1.487, 16.277], [3.78, 4.45, 5.195], [2.109, 9.531, 5.335], [1.842, 8.138, 6.176], [5.511, 2.351, 7.849], [5.148, 9.432, 14.324], [2.535, 3.349, 7.149], [4.111, 5.93, 5.846], [8.99, 3.313, 10.28], [6.579, 3.515, 7.626], [10.503, 8.696, 13.189], [1.634, 2.695, 10.758], [1.844, 6.181, 12.051], [9.348, 8.71, 12.041], [9.216, 9.863, 9.293], [4.159, 5.885, 7.47], [8.142, 3.76, 7.348], [2.794, 3.078, 8.718], [3.054, 3.704, 15.356], [2.645, 4.889, 12.524], [8.184, 5.794, 12.032], [8.94, 2.442, 6.747], [2.239, 0.499, 6.033], [9.228, 8.556, 6.69], [8.087, 7.658, 5.92], [5.133, 6.892, 8.313], [8.111, 5.044, 6.323], [3.501, 2.99, 5.884], [4.367, 2.756, 8.918], [4.866, 2.257, 6.374], [10.44, 2.713, 10.682], [2.849, 6.98, 5.527], [4.182, 5.009, 11.919], [3.508, 9.333, 8.208], [3.264, 0.193, 7.314], [6.653, 6.576, 7.865], [2.259, 8.384, 7.745], [6.62, 5.938, 11.696], [8.957, 7.172, 11.689], [2.916, 4.845, 14.193], [3.877, 0.414, 10.964], [0.204, 7.961, 6.233], [2.244, 4.144, 9.828], [7.756, 2.235, 10.507], [4.7, 7.563, 12.436], [3.698, 9.97, 12.241], [1.641, 2.865, 15.33], [8.663, 4.085, 8.859], [6.816, 0.989, 10.024], [3.562, 9.887, 9.717], [8.858, 4.599, 11.231], [5.068, 6.299, 11.482], [1.812, 1.918, 9.218], [8.784, -0.236, 19.246], [9.102, 10.183, 6.438], [2.8, 1.732, 5.102], [9.939, 0.973, 8.667], [10.441, 7.642, 22.461], [5.15, -0.369, 19.3], [8.726, 4.776, 19.298], [6.941, 2.395, 22.464], [1.909, 4.866, 19.218], [1.694, 3.688, 22.835], [3.441, 0.919, 21.074], [1.408, 7.073, 15.818], [10.439, 8.894, 20.878], [3.441, 2.393, 22.461], [4.978, 1.208, 16.525], [7.253, 10.008, 14.303], [8.938, 0.12, 15.087], [8.433, 1.493, 16.407], [8.691, 1.249, 22.888], [3.441, 6.17, 21.076], [6.942, 6.169, 21.075], [8.689, 8.938, 22.836], [8.691, 5.057, 21.363], [10.418, 9.187, 16.771], [10.442, 6.172, 21.072], [1.69, 1.247, 22.886], [10.342, 3.23, 18.739], [7.154, 5.014, 17.28], [8.732, 6.284, 15.8], [1.718, 6.08, 17.528], [3.441, 7.644, 22.463], [5.191, 1.247, 22.887], [1.687, 9.802, 19.106], [1.8, 3.555, 12.209], [10.44, 0.921, 21.075], [5.277, 2.494, 18.026], [4.623, 7.019, 15.651], [5.192, 6.497, 22.888], [0.852, 8.884, 15.057], [6.94, 8.893, 20.879], [10.44, 3.644, 20.881], [8.424, 2.45, 18.269], [7.007, 9.392, 18.732], [8.918, 6.121, 17.743], [6.942, 7.642, 22.462], [3.178, 7.252, 18.211], [8.556, 3.316, 15.47], [5.187, 3.688, 22.836], [8.688, 3.689, 22.838], [5.09, 4.768, 19.239], [6.941, 0.92, 21.076], [3.075, 4.46, 16.842], [8.693, 6.497, 22.888], [5.191, -0.193, 21.363], [8.348, 7.888, 18.458], [1.574, 2.374, 19.136], [3.441, 3.644, 20.878], [3.246, 3.333, 18.758], [6.809, 3.741, 18.736], [1.69, -0.192, 21.36], [4.226, 9.755, 16.758], [5.191, 5.058, 21.363], [5.19, 8.938, 22.836], [8.69, -0.192, 21.362], [6.941, 3.642, 20.88], [2.94, 1.613, 17.185], [3.494, 9.099, 18.682], [1.689, 8.938, 22.834], [10.53, 4.643, 17.298], [5.723, 7.995, 17.83], [3.441, 8.892, 20.878], [10.441, 2.393, 22.464], [10.294, 8.973, 18.677], [1.69, 5.058, 21.363], [1.69, 6.497, 22.888], [6.537, 1.336, 15.044], [1.591, 7.902, 12.419], [5.389, 8.361, 16.125], [7.033, 8.462, 15.552], [5.816, 2.976, 14.187], [0.221, 7.014, 18.446], [7.806, 4.907, 15.147], [6.225, 4.758, 14.8], [8.431, 5.317, 13.552], [1.254, 5.635, 10.385], [4.29, 2.684, 15.188], [2.676, 8.385, 13.952], [4.984, 6.159, 17.839], [6.879, 0.31, 17.257], [2.925, 6.703, 14.759], [10.458, 3.813, 15.552], [0.065, 1.752, 16.976]]}, "run_times": ["melt and quench of 2 cells with the learned potential PET-MAD, 64 runs (160 atoms): 2,052 to 5,844 s each on 4 vCPUs (AMD EPYC, Intel Xeon).", "r²SCAN relaxation, 127 runs (160 atoms): 99 to 671 s each on 16 vCPUs (AMD EPYC, Intel Xeon).", "HSE06 single point, 4 runs (160 atoms): 463 to 882 s each on 16 vCPUs (AMD EPYC, Intel Xeon)."]}